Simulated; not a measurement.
{"series": "Cr on Ga's site in β-Ga2O3, at each charge, as a scatterer of heat", "what_changes": "the charge", "about": "These values are gathered from the members' own records, and the series may have further members that aren't given here. A pair of members is compared in the methods that have both. The methods disagree on it if two put it in opposite orders, each by more than any stated margin, and it's otherwise too close to tell if one is within that margin. Signs are counted likewise. A percentage is null where the mean size is within the margin. Agreement between methods doesn't show that they're right.", "quantities": [{"quantity": "the thermal resistivity that 1e20 defects per cm³ add at 300 K, in m K/kW", "methods_and_checks": ["Each value is from VASP's force constants in that method, our T-matrix for one defect, and phono3py's Boltzmann equation, with our own sum over the three lowest branches. HSE06 and PBEsol take part of their force constants from r²SCAN, so the three aren't independent. Scattering by free carriers is left out, and for dopants that give them the measured added resistivity is typically four times r²SCAN's. For other impurities r²SCAN's is typically off by a factor of 1.6, either way. Both missed our pass mark of 1.5. Defects nearly always lower the conductivity, so the tally of signs says little here."], "members": [{"member": "a charge of +1", "note": "It's at 4i (0.3412, 0, 0.1853).", "r²SCAN": 5.86, "HSE06": 9.24, "PBEsol": 6.4}, {"member": "a charge of 0", "note": "It's at 4i (0.3412, 0, 0.1853).", "r²SCAN": 1.31, "HSE06": 1.41, "PBEsol": 1.52}], "agreement": {"all methods": {"on_each_member's_sign": {"agree": 2, "disagree": 0}, "on_each_pair's_order": {"agree": 1, "disagree": 0}}, "HSE06 against r²SCAN": {"on_each_member's_sign": {"agree": 2, "disagree": 0}, "on_each_pair's_order": {"agree": 1, "disagree": 0}, "mean_difference": 1.74, "mean_absolute_difference_as_percent_of_the_mean_size": 48.5, "mean_absolute_difference_in_changes_between_members_as_percent_of_their_mean_size": 72.1}, "PBEsol against r²SCAN": {"on_each_member's_sign": {"agree": 2, "disagree": 0}, "on_each_pair's_order": {"agree": 1, "disagree": 0}, "mean_difference": 0.375, "mean_absolute_difference_as_percent_of_the_mean_size": 10.5, "mean_absolute_difference_in_changes_between_members_as_percent_of_their_mean_size": 7.3}}}, {"quantity": "the fall in the conductivity, as a mean over directions, at 300 K with 1e20 defects per cm³, in per cent", "methods_and_checks": ["Each value is from VASP's force constants in that method, our T-matrix for one defect, and phono3py's Boltzmann equation, with our own sum over the three lowest branches. HSE06 and PBEsol take part of their force constants from r²SCAN, so the three aren't independent. Scattering by free carriers is left out, and for dopants that give them the measured added resistivity is typically four times r²SCAN's. For other impurities r²SCAN's is typically off by a factor of 1.6, either way. Both missed our pass mark of 1.5. Defects nearly always lower the conductivity, so the tally of signs says little here."], "members": [{"member": "a charge of +1", "note": "It's at 4i (0.3412, 0, 0.1853).", "r²SCAN": 10.0, "HSE06": 13.2, "PBEsol": 9.9}, {"member": "a charge of 0", "note": "It's at 4i (0.3412, 0, 0.1853).", "r²SCAN": 2.4, "HSE06": 2.3, "PBEsol": 2.6}], "agreement": {"margin": 1.0, "all methods": {"on_each_member's_sign": {"agree": 2, "disagree": 0}, "on_each_pair's_order": {"agree": 1, "disagree": 0}}, "HSE06 against r²SCAN": {"on_each_member's_sign": {"agree": 2, "disagree": 0}, "on_each_pair's_order": {"agree": 1, "disagree": 0}, "mean_difference": 1.55, "mean_absolute_difference_as_percent_of_the_mean_size": 26.6, "mean_absolute_difference_in_changes_between_members_as_percent_of_their_mean_size": 43.4}, "PBEsol against r²SCAN": {"on_each_member's_sign": {"agree": 2, "disagree": 0}, "on_each_pair's_order": {"agree": 1, "disagree": 0}, "mean_difference": 0.05, "mean_absolute_difference_as_percent_of_the_mean_size": 2.4, "mean_absolute_difference_in_changes_between_members_as_percent_of_their_mean_size": 3.9}}}, {"quantity": "the guest's mean stiffness against being moved alone, as a change in per cent from that of the atom that it replaces", "methods_and_checks": ["Each value is from VASP's force constants in that method, our T-matrix for one defect, and phono3py's Boltzmann equation, with our own sum over the three lowest branches. HSE06 and PBEsol take part of their force constants from r²SCAN, so the three aren't independent. Scattering by free carriers is left out, and for dopants that give them the measured added resistivity is typically four times r²SCAN's. For other impurities r²SCAN's is typically off by a factor of 1.6, either way. Both missed our pass mark of 1.5."], "members": [{"member": "a charge of +1", "note": "It's at 4i (0.3412, 0, 0.1853).", "r²SCAN": 39.0, "HSE06": 46.0, "PBEsol": 46.0}, {"member": "a charge of 0", "note": "It's at 4i (0.3412, 0, 0.1853).", "r²SCAN": 38.0, "HSE06": 44.0, "PBEsol": 44.0}], "agreement": {"margin": 2.0, "all methods": {"on_each_member's_sign": {"agree": 2, "disagree": 0}, "on_each_pair's_order": {"agree": 0, "disagree": 0, "too_close_to_tell": 1}}, "HSE06 against r²SCAN": {"on_each_member's_sign": {"agree": 2, "disagree": 0}, "on_each_pair's_order": {"agree": 0, "disagree": 0, "too_close_to_tell": 1}, "mean_difference": 6.5, "mean_absolute_difference_as_percent_of_the_mean_size": 16.9, "mean_absolute_difference_in_changes_between_members_as_percent_of_their_mean_size": null}, "PBEsol against r²SCAN": {"on_each_member's_sign": {"agree": 2, "disagree": 0}, "on_each_pair's_order": {"agree": 0, "disagree": 0, "too_close_to_tell": 1}, "mean_difference": 6.5, "mean_absolute_difference_as_percent_of_the_mean_size": 16.9, "mean_absolute_difference_in_changes_between_members_as_percent_of_their_mean_size": null}}}]}